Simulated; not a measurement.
{"formula": "Sr2YCu2CoO7", "space_group": "Fmmm", "property": "magnetic ordering temperature, exchange couplings and magnons", "method": {"name": "r²SCAN linear response, with a classical Monte Carlo", "program": "The DFT code and UppASD 6.0.2"}, "notes": ["These values belong to the calculated collinear order, which may well not be the real one, and another order would have others.", "The spins are turned slightly, with all the electrons free to relax, and the energy is mapped on E = −Σ J e·e over pairs of unit vectors, so a positive J favours parallel spins.", "The response leaves out the U with which the crystal was relaxed.", "The model leaves out anisotropy, which can hold a collinear order against a small gain.", "The Curie–Weiss temperature is much rougher than an ordering temperature, and can have the wrong sign where couplings compete.", "A coupling's neighbours are the number of such pairs that an atom of its first site has, on average.", "An element's sites are numbered as they come in the structure.", "The remaining notes are on the crystal's structure and ground state.", "In our tests on ten oxides and oxychlorides of divalent Cu, the gap in r²SCAN with a U missed measured ones by 0.4 eV on average, and was from 1.0 too narrow to 0.4 too wide.", "r²SCAN+U can choose the wrong magnetic order, or give one to a crystal that really has none.", "Where Cu is beyond divalent, the gap and the moments can be false: r²SCAN with a U gave both to LaCuO₃, whose films are paramagnetic metals (Wang et al., arXiv:2504.07369, 2025)."], "caution": "Some of these results are doubtful; see the notes after them.", "structure": {"cell": {"a": 7.648, "b": 7.693, "c": 22.888}, "sites": [["Sr", "16m", 0, 0.2396, 0.0994], ["Y", "8c", 0, 0.25, 0.25], ["Cu", "16n", 0.2493, 0, 0.3224], ["Co", "8g", 0.3108, 0, 0], ["O", "8h", 0, 0.3283, 0], ["O", "8i", 0, 0, 0.1884], ["O", "8i", 0, 0, 0.3139], ["O", "16j", 0.25, 0.25, 0.1868], ["O", "16n", 0.2322, 0, 0.0749]], "relaxed_in": "r²SCAN+U (U = 3 eV on Cu and 2.3 eV on Co)", "starting_structure": "a calculated one from the Alexandria database"}, "values": {"curie_temperature_K": null, "mean_field_temperature_K": null, "curie_weiss_temperature_K": 133, "model_keeps_the_order": false, "magnon_bandwidth_meV": null, "mean_spins_with_what_they_induce_μB": {"Cu": 0.65, "Co": 3.97}, "chief_couplings": [{"pair": "Co–Co", "distance_Å": 2.89, "neighbours": 1, "spins": "parallel", "J_meV": 39.0}, {"pair": "Co–Co", "distance_Å": 3.96, "neighbours": 2, "spins": "parallel", "J_meV": 0.6}, {"pair": "Cu–Cu", "distance_Å": 3.31, "neighbours": 1, "spins": "opposed", "J_meV": -2.7}, {"pair": "Cu–Cu", "distance_Å": 3.81, "neighbours": 1, "spins": "opposed", "J_meV": -21.7}, {"pair": "Cu–Cu", "distance_Å": 3.84, "neighbours": 3, "spins": "opposed", "J_meV": -19.9}, {"pair": "Cu–Cu", "distance_Å": 5.42, "neighbours": 4, "spins": "parallel", "J_meV": 5.2}, {"pair": "Cu–Cu", "distance_Å": 7.65, "neighbours": 2, "spins": "parallel", "J_meV": -4.7}, {"pair": "Cu–Co", "distance_Å": 4.09, "neighbours": 1, "spins": "half opposed", "J_meV": 5.4}]}, "ground_state": {"method": "r²SCAN+U", "program": "dft", "energy_above_hull_meV_per_atom": 12, "magnetic_order": "ferrimagnetic"}, "notes_on_the_results": {"notes": ["In this calculation it is an insulator, with a gap of 0.49 eV. That is judged on a k-mesh, between whose points so narrow a gap may close. The moments on O1 (0.37 μB) and O5 (0.30 μB) count as induced, and not as spins. Induced moments are by Hirshfeld's partitioning.", "All of one atom's couplings add up to: Cu +103, Co +37.4 meV. In such a sum each counts as positive where it favours this order. The model fades them out between 7 and 14 Å, and each sum is of the faded ones, though the chief couplings are given whole. In the model, parallel spins lie 59 meV per spin above this order, with the structure held.", "Cooled in UppASD, the model ends in a spiral or canted state, 0.74 meV per spin below this order. That gain is 1.8% of the cooled state's energy. In that state the Cu–Co pairs at 4.09 Å that are opposed in this order have a mean cosine of +0.16, and the Cu–Co pairs at 4.09 Å that are parallel in this order have a mean cosine of +0.16.", "In a classical Monte Carlo (UppASD) the cooled state orders at 234 K, against 397 K in mean field. Since that state isn't the collinear order that was calculated, neither of its temperatures is given as a value. In one direction its order has next to no stiffness, since its layers or chains are hardly coupled or since couplings cancel, and a lone layer or chain of such spins never quite orders. So the Monte Carlo's figure is only an estimate: the temperature at which the order spreads across the finite sample that was simulated, or across one of its layers. Whether and where the real crystal orders would depend on its anisotropy and on quantum fluctuations, which are left out. In a ferrimagnet the Curie–Weiss temperature describes only the susceptibility far above the transition, and says little about the transition itself.", "The response is on a k-mesh of 72 points, with a smearing of 0.05 eV.", "With the same couplings, quantum spins that all had one S would have mean-field and Curie–Weiss temperatures (S + 1)/S times as large as these classical ones. But the model's moments differ in size, and if the real spins do too, no such factor holds.", "On Cu, r²SCAN's magnons are probably too high, as Sr₂CuO₂Cl₂'s are by nearly half."]}, "run_times": {"this_property": ["r²SCAN single point (26 atoms, 48 k-points, spin-polarised, light settings): 3.1 min on 4 vCPUs (Intel Xeon).", "r²SCAN single point with exchange couplings (26 atoms, 72 k-points, spin-polarised): 9.9 min on 16 vCPUs (Intel Xeon).", "UppASD, classical Heisenberg Monte Carlo temperature scan with the model's ground state (6 spins and 596 couplings per cell, supercells of some thousands of spins): 7.1 min on 2 vCPUs (AMD EPYC).", "Together these used 3.1 vCPU-hours."]}}